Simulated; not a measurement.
{"formula": "Ba2AgTaO6", "space_group": "Fm-3m", "property": "electric field gradients and quadrupole couplings", "method": {"name": "r²SCAN", "program": "dft", "known_error": "In our tests on 74 crystals, none a known magnet or with a U, 83 quadrupole couplings lay typically 10% from the measured ones, but small ones can be far off, and in four salts with nearly degenerate d orbitals Fe's Mössbauer splittings were mostly 1.6 to 3 times too large."}, "notes": ["The gradients are for atoms at rest. Vzz is the tensor's principal value of largest size. A coupling is the size of eQVzz/h, for the isotope's tabulated quadrupole moment Q (Stone, IAEA, INDC(NDS)-0833, 2021).", "Spin–orbit coupling is left out, which can move the gradients at and beside Ta. In our tests it moved some heavy elements' by next to nothing, and Bi's in Bi₂Se₃ by over half.", "The gradients are those of the magnetic state, whose order, uneven filling of the orbitals or slight distortion can give a site a gradient or an asymmetry that the structure's symmetry forbids. Where it makes a site's atoms differ, the largest is given. An NQR line leaves out the hyperfine field of that order, which would split it.", "The remaining notes are on the crystal's structure and ground state.", "r²SCAN can choose the wrong magnetic order, or give one to a crystal that really has none."], "caution": "The crystal's structure or ground state is in some doubt; see the notes after the results.", "structure": {"cell": {"a": 8.287}, "sites": [["Ag", "4a", 0, 0, 0], ["Ba", "8c", 0.25, 0.25, 0.25], ["Ta", "4b", 0.5, 0.5, 0.5], ["O", "24e", 0.2615, 0, 0]], "relaxed_in": "r²SCAN", "starting_structure": "a calculated one from the Alexandria database"}, "values": {"sites": {"Ag": {"Vzz_1e21_V_per_m2": 0.06, "asymmetry": 0.0}, "Ba": {"Vzz_1e21_V_per_m2": -0.01, "asymmetry": 0.0, "isotope": "137Ba", "quadrupole_coupling_size_MHz": 0.057, "highest_NQR_line_MHz": 0.029}, "Ta": {"Vzz_1e21_V_per_m2": -0.33, "asymmetry": 0.0, "isotope": "181Ta", "quadrupole_coupling_size_MHz": 25.5, "highest_NQR_line_MHz": 5.47}, "O": {"Vzz_1e21_V_per_m2": 8.3, "asymmetry": 0.0, "Vzz_axis": "along ⟨100⟩ (along its bonds to Ag and Ta)", "isotope": "17O", "quadrupole_coupling_size_MHz": 5.14, "highest_NQR_line_MHz": 1.54}}}, "ground_state": {"method": "r²SCAN", "program": "dft", "energy_above_hull_meV_per_atom": 59, "magnetic_order": "antiferromagnetic"}, "notes_on_the_results": {"notes": ["Among the atoms of O, Vzz lies along 3 different directions.", "By Löwdin's projections, O's p orbital along the axis of Vzz holds 1.52 electrons, and the two across it 1.72 each on average. These counts move charge from anions to cations, so they compare only between sites with like neighbours, and to about 0.03 electron. In our tests an imbalance of under 0.2 electron followed the gradient poorly.", "The remaining notes are on the crystal's structure and ground state.", "Without a U, the gap in r²SCAN of a compound with moments on an open d shell can be several times too narrow."]}, "run_times": {"this_property": ["r²SCAN single point with electric field gradients (20 atoms, 196 k-points, spin-polarised): 27 s on 16 vCPUs (AMD EPYC).", "r²SCAN single point (20 atoms, 196 k-points, spin-polarised): 27 s on 16 vCPUs (AMD EPYC).", "Together these used 14 vCPU-minutes."]}}